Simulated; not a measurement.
{"formula": "Ba2Sn3O8", "space_group": "C2/m", "property": "electronic permittivity and Born charges", "method": {"name": "HSE06 perturbation theory, with the ions held, on the structure from r²SCAN", "program": "dft", "known_error": "In our tests of HSE06 on 19 crystals without moments, the electronic permittivity was typically 2% from the measured one, and at worst 35% too low."}, "notes": ["The indices and the reflectance, at normal incidence, hold well below the gap and above the vibrations, and the polarisability is by Clausius and Mossotti's relation. A single permittivity is a mean over directions, and the single index and the reflectance follow from the mean electronic permittivity. The principal indices are listed lowest first, and the birefringence is their spread.", "Tensors have x along a and y in the plane of a and b, and a Born tensor is that of the atom at its site's listed position, with a row for each direction of the field. An element's sites are numbered in the structure's order.", "The structure's stability wasn't tested in HSE06.", "The values leave out spin–orbit coupling.", "The remaining notes are on the crystal's structure and ground state.", "The gap in r²SCAN is typically 20 to 30% too narrow, by our tests."], "values": {"electronic_permittivity": 3.38, "refractive_index": 1.84, "principal_refractive_indices": [1.788, 1.858, 1.87], "birefringence": 0.082, "reflectance_below_the_gap": 0.087, "electronic_polarisability_Å3_per_formula_unit": 22.3, "electronic_permittivity_tensor": [[3.21, 0, -0.05], [0, 3.5, 0], [-0.05, 0, 3.44]], "born_charges_e": [{"site": "Ba", "mean": 2.72, "tensor": [[3.25, 0, 0.31], [0, 2.34, 0], [0.37, 0, 2.58]]}, {"site": "Sn1", "mean": 3.85, "tensor": [[3.37, 0, -1.05], [0, 3.75, 0], [-1.11, 0, 4.43]]}, {"site": "Sn2", "mean": 3.75, "tensor": [[2.69, 0, -0.04], [0, 4.68, 0], [-0.1, 0, 3.88]]}, {"site": "O1", "mean": -2.18, "tensor": [[-1.76, 0, -0.08], [0, -2.26, 0], [0.02, 0, -2.51]]}, {"site": "O2", "mean": -2.06, "tensor": [[-2.13, 0, 0.41], [0, -2.47, 0], [0.39, 0, -1.57]]}, {"site": "O3", "mean": -2.08, "tensor": [[-1.87, -0.35, -0.04], [-0.39, -2.08, 0.03], [-0.06, -0.03, -2.3]]}]}, "structure": {"cell": {"a": 12.628, "b": 6.488, "c": 5.476, "beta": 110.01}, "sites": [["Ba", "4i", 0.2821, 0, 0.8319], ["Sn", "2a", 0, 0, 0], ["Sn", "4h", 0, 0.2594, 0.5], ["O", "4i", 0.0914, 0, 0.4032], ["O", "4i", 0.3965, 0, 0.5215], ["O", "8j", 0.0929, 0.217, 0.8853]], "relaxed_in": "r²SCAN", "starting_structure": "a calculated one, made by putting other elements into a structure from the Materials Project or the Crystallography Open Database and relaxing it with the learned potential PET-OMat"}, "ground_state": {"method": "r²SCAN", "program": "dft", "energy_above_hull_meV_per_atom": 46, "magnetic_order": "none"}, "run_times": {"this_property": ["HSE06 single point (13 atoms, 16 k-points): 29 s on 16 vCPUs (AMD EPYC).", "HSE06 DFPT permittivity and Born charges with their ground state, 2 runs (13 atoms): 4.9 min (16 k-points) and 6.2 min (48 k-points) on 16 vCPUs (AMD EPYC).", "Together these used 3.1 vCPU-hours."]}}